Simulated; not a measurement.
{"formula": "MnSnGeO5", "space_group": "C2/c", "property": "effective masses", "method": {"name": "r²SCAN+U without spin–orbit coupling or phonons, as the bare bands' conductivity masses, averaged over each edge's carriers at 300 K", "program": "The DFT code and BoltzTraP2 26.3.1"}, "notes": ["A carrier's mass is the harmonic mean over directions.", "The distance to the next band is the least at one k-point, among the states within 0.1 eV of the edge.", "The moments are held in their order, which a real crystal may have lost at 300 K. Another order, even of nearly the same energy, can halve or double a heavy mass.", "These masses can depend strongly on the U, and with the same U two codes differed by a quarter in one of our tests. Real carriers in such a crystal may hop as small polarons, which are left out.", "Coordinates of k are in the reciprocal axes of the conventional cell.", "The remaining notes are on the crystal's structure and ground state.", "In our tests on oxides of divalent Mn or Ni, the gap in r²SCAN with a U was mostly too narrow, by up to 1.8 eV.", "r²SCAN+U can choose the wrong magnetic order, or give one to a crystal that really has none."], "caution": "Some of these results are doubtful; see the notes after them.", "values": {"electron_mass_mₑ": 0.32, "electron_masses_by_direction_mₑ": {"at 17° from a": 0.33, "across that direction": 0.32}, "electron_density_of_states_mass_mₑ": 0.32, "effective_density_of_conduction_states_at_300_K_per_cm3": 4.5e+18, "conduction_bottom_at": "Γ", "distance_to_the_next_conduction_band_of_its_spin_eV": 2.65, "hole_mass_mₑ": 10, "hole_masses_by_direction_mₑ": {"along b": 5.7, "at 3° from the normal to the bc plane": 12, "at 3° from c": 28}, "hole_density_of_states_mass_mₑ": 7.8, "effective_density_of_valence_states_at_300_K_per_cm3": 5.5e+20, "valence_top_at": "zone-boundary point k = (0, 0, 0.5)", "distance_to_the_next_valence_band_of_its_spin_eV": 0.36}, "structure": {"cell": {"a": 6.681, "b": 8.808, "c": 7.299, "beta": 113.77}, "sites": [["Mn", "4e", 0, 0.3312, 0.25], ["Sn", "4a", 0, 0, 0], ["Ge", "4e", 0, 0.6767, 0.25], ["O", "4e", 0, 0.0967, 0.25], ["O", "8f", 0.126, 0.2077, 0.6322], ["O", "8f", 0.1737, 0.4527, 0.9232]], "relaxed_in": "r²SCAN+U (U = 1.7 eV on Mn)", "starting_structure": "a calculated one from the Alexandria database"}, "ground_state": {"method": "r²SCAN+U", "program": "dft", "energy_above_hull_meV_per_atom": 44, "magnetic_order": "antiferromagnetic"}, "notes_on_the_results": {"on_the_method": {"known_error": "We have no test on magnets or on bands as narrow as its holes', whose masses depend strongly on the functional and the U, and whose real carriers often hop as small polarons."}}, "run_times": {"this_property": ["r²SCAN+U single point with band energies, 6 runs (16 atoms, 245 k-points, spin-polarised): from 35 s (bands at 69 k-points) to 74 s (bands at 320 k-points) on 16 vCPUs (AMD EPYC), summing to 5.2 min.", "BoltzTraP2, band interpolation and Boltzmann transport (16 atoms, 6 bands, 394 irreducible k-points): 25 s on 4 vCPUs (AMD EPYC).", "Together these used 85 vCPU-minutes."]}}